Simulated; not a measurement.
{"formula": "V2O3F", "space_group": "C2", "property": "orbital make-up of the electronic states", "method": {"name": "r²SCAN+U (U = 1 eV on V), with Löwdin's projections of the states", "program": "our DFT code", "known_error": "In our tests on eleven compounds of Cr to Ni, VASP's U, which acts on other orbitals than our DFT code's, gave the d states 1 to 9 points more of the valence edge, in one made the lowest empty state another band's, and moved the d states' centre up by up to 0.4 eV and the anion's p down by up to 0.6 in the five where those were compared, while another choice of orbitals often changes a share by 10 to 60% of itself."}, "notes": ["Our DFT code projects the states on free atoms' orbitals, made orthogonal by Löwdin's method, and our own script averages over energy, so counts and shares are approximate.", "A shell's centre is the mean energy of the middle 80% of its filled states, over all its element's atoms, and its marks are the means around their 10% and 90% points. Its count includes its share of the bonds, so a formally empty shell has one too.", "What a shell has below the lowest energy that is counted, as in the 2s bands of N, O and F, is left out, so its count can be short.", "Energies are from the valence-band top, and states are counted down to −12 eV. A shell may have gaps between its marks, so its centre is a mean and needn't be a level. Weight in a distant band can pull a mark far out, and the centre too.", "The U lowers the filled states of the shell that it acts on and raises the empty ones, so these figures depend on its size.", "The shares of the highest filled and the lowest empty state are means over any states that are degenerate with them. Those within 0.3 eV can differ, since a flatter band nearby can outweigh that state.", "The rest of the states lies in shells that aren't named, such as most elements' outer s, or in no orbital, as between the atoms. Most metals' empty p shells aren't projected on, so their neighbours' counts and shares take in part of that weight.", "The remaining notes are on the crystal's structure and ground state.", "In our tests on oxides, the gap in r²SCAN with a U missed measured ones by 0.5 eV on average, and was about as often too wide as too narrow.", "r²SCAN+U can choose the wrong magnetic order, or give one to a crystal that really has none."], "caution": "The crystal's structure or ground state is in some doubt; see the notes after the results.", "structure": {"cell": {"a": 8.665, "b": 6.707, "c": 8.656, "beta": 93.16}, "sites": [["V", "2a", 0, 0, 0], ["V", "2b", 0, 0.413, 0.5], ["V", "4c", 0.1248, 0.9582, 0.6256], ["V", "4c", 0.1251, 0.4578, 0.1249], ["V", "4c", 0.2496, 0.414, 0.7503], ["O", "2a", 0, 0.262, 0], ["O", "2b", 0, 0.1529, 0.5], ["O", "4c", 0.0282, 0.4587, 0.7217], ["O", "4c", 0.0281, 0.951, 0.2215], ["O", "4c", 0.2215, 0.9569, 0.0281], ["O", "4c", 0.223, 0.4526, 0.5279], ["O", "4c", 0.2471, 0.1504, 0.7498], ["F", "2a", 0, 0.66, 0], ["F", "2b", 0, 0.7545, 0.5], ["F", "4c", 0.2522, 0.7522, 0.7496]], "relaxed_in": "r²SCAN+U (U = 1 eV on V)", "starting_structure": "a calculated one from the Materials Project"}, "values": {"filled_shells": {"V 3d": {"electrons_per_atom": 3.0, "centre_eV": -3.04, "lower_mark_eV": -6.5, "upper_mark_eV": -0.3}, "O 2p": {"electrons_per_atom": 4.9, "centre_eV": -4.23, "lower_mark_eV": -6.3, "upper_mark_eV": -2.4}, "F 2p": {"electrons_per_atom": 5.6, "centre_eV": -6.04, "lower_mark_eV": -7.1, "upper_mark_eV": -4.1}}, "shares_within_0.3_eV_of_the_valence_band_top_percent": {"V 3d": 81, "O 2p": 15, "F 2p": 3, "the rest": 2}, "shares_within_0.3_eV_of_the_conduction_band_bottom_percent": {"V 3d": 87, "O 2p": 10, "F 2p": 1, "the rest": 2}, "shares_of_the_highest_filled_state_percent": {"V 3d": 74, "O 2p": 22, "F 2p": 3, "the rest": 2}, "shares_of_the_lowest_empty_state_percent": {"V 3d": 90, "O 2p": 7, "F 2p": 1, "the rest": 2}, "other_spins_edge_below_the_valence_band_top_eV": 1.81, "other_spins_edge_above_the_conduction_band_bottom_eV": 1.23, "top_and_bottom_have_opposite_spins": false}, "ground_state": {"method": "r²SCAN+U", "program": "our DFT code", "energy_above_hull_meV_per_atom": 2, "magnetic_order": "ferromagnetic"}, "notes_on_the_results": {"notes": ["The remaining notes are on the crystal's structure and ground state.", "The electrons with a U may settle in several states, and this is the lowest that a search found in this cell."]}, "run_times": {"this_property": ["Our DFT code, r²SCAN+U single point with density of states (24 atoms, 144 k-points, 847-point k-mesh for the density of states, spin-polarised): 2.1 min on 16 vCPUs (AMD EPYC)."]}}